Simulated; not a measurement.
{"formula": "InP4N7", "space_group": "Pmn2_1", "property": "surface energy and band edges", "of": {"face": "(0 1 0)", "termination": "In (out of InP2), with 2 N at 1.46 Å, 2 P (out of InP2) at 1.75 Å and 3 N at 2.10 Å beneath it as cut"}, "method": {"name": "r²SCAN on a slab, with HSE06 for the band edges that are marked so", "program": "dft", "known_error": "In our tests on ten faces, ionisation energies were on average 0.4 eV off in HSE06 and 0.8 in r²SCAN, and up to 1.1 and 1.7 too low (MgO), and seven faces' affinities 0.3 and 0.4 eV off on average, and up to 0.9 and 1.2; the surface energy is untested."}, "notes": ["The band edges are the crystal's own, and leave out the face's states in the gap.", "The cut isn't flat, but goes round some atoms.", "The cut breaks 7.0 In–N (2.83 Å) and 7.0 P–N (1.71 Å) bonds per nm², for the two new faces together.", "The slab is bare and stoichiometric. A learned potential (PET-OMat) chose its cut and starting positions, from which r²SCAN relaxed it, with its middle held. A reconstruction may have been missed.", "The remaining notes are on the crystal's structure and ground state.", "The gap in r²SCAN is typically 20 to 30% too narrow, by our tests."], "values": {"surface_energy_J_per_m2": 0.94, "ionisation_energy_eV": 5.4, "electron_affinity_eV": 2.17, "ionisation_energy_hse06_eV": 5.69, "electron_affinity_hse06_eV": 1.92, "gap_at_face_eV": 2.27, "empty_surface_states_below_conduction_bottom_eV": 0.96, "tensile_surface_stress_averaged_over_directions_N_per_m": -1.3, "outer_atoms_move_out_from_slab_middle_A": {"In": -0.17}}, "structure": {"cell": {"a": 12.233, "b": 4.982, "c": 4.672}, "sites": [["In", "2a", 0, 0.1729, 0], ["P", "4b", 0.119, 0.673, 0.4816], ["P", "4b", 0.2477, 0.8212, 0.9547], ["N", "2a", 0, 0.7485, 0.3692], ["N", "4b", 0.1345, 0.7532, 0.8101], ["N", "4b", 0.1511, 0.3699, 0.4084], ["N", "4b", 0.2133, 0.8794, 0.3066]], "relaxed_in": "r²SCAN", "starting_structure": "a calculated one from the Alexandria database", "slab": {"atoms": 120, "thickness_A": 24.9, "surface_cell": {"a": 4.67, "b": 12.23, "gamma": 90.0}}}, "ground_state": {"method": "r²SCAN", "program": "dft", "energy_above_hull_meV_per_atom": 61, "magnetic_order": "none"}, "run_times": {"this_property": ["The learned potential PET-OMat, first guess at the structure, which DFT may not use (24 atoms): 10 s on 4 vCPUs (AMD EPYC).", "The learned potential PET-OMat, screening and relaxations of candidate slabs, 3 runs (at most 128 atoms): from 2.9 min (1 face) to 14 min (13 faces) on 16 vCPUs (AMD EPYC), summing to 21 min.", "r²SCAN relaxation in a fixed cell, 10 runs (cell with vacuum): from 15 s (24 atoms, 16 k-points, 5 steps) to 3.3 min (120 atoms, 24 k-points, 9 steps) on 16 vCPUs (AMD EPYC), summing to 11 min.", "r²SCAN single point, 15 runs: from 11 s (24 atoms, 25 k-points, cell with vacuum) to 2.9 min (120 atoms, 55 k-points, cell with vacuum) on 16 vCPUs, summing to 18 min.", "r²SCAN single point, 4 runs: from 13 s (24 atoms, 50 k-points) to 23 s (72 atoms, 3 k-points, cell with vacuum) on 4 vCPUs (AMD EPYC), summing to 65 s.", "r²SCAN single point with band energies, 2 runs (120 atoms, bands at 18 k-points, cell with vacuum): 1.7 min (10 k-points) and 4.0 min (55 k-points) on 16 vCPUs (AMD EPYC).", "r²SCAN single point with band energies, 2 runs (24 atoms, bands at 1 k-point): 13 s (18 k-points) and 15 s (36 k-points) on 4 vCPUs (AMD EPYC).", "HSE06 single point with band energies (24 atoms, 18 k-points, bands at 7 k-points): 18 s on 16 vCPUs (AMD EPYC).", "HSE06 single point, 2 runs (cell with vacuum): 44 s (24 atoms, 25 k-points) and 51 s (72 atoms, 3 k-points) on 16 vCPUs (AMD EPYC).", "Together these used 15 vCPU-hours.", "These runs were for 4 cuts of its faces together."]}}